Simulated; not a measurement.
{"formula": "YbMn2Sb2", "space_group": "P-3m1", "property": "magnetic moments under pressure", "method": {"name": "r²SCAN+rVV10, from cells of slightly less and more volume with the shape and atoms relaxed, at 0 K", "program": "dft", "known_error": "In our tests of r²SCAN on three strongly magnetic metals, the net moment's fall with pressure was within 12% of the measured one in two of them, but three times too small in YFe₂, and in 29 crystals whose d ln m/d ln V was 1 or more, another meta-GGA found no magnetic order in half, and typically differed by a factor of two in the rest."}, "notes": ["The values leave out spin–orbit coupling.", "The remaining notes are on the crystal's structure and ground state.", "r²SCAN binds trivalent Yb too weakly, by about 0.6 eV for each Yb atom beyond its usual error, and divalent YbCl₂ by 0.4, in our tests against measurement.", "r²SCAN+rVV10 can give a metal moments that are too large, or that the real one lacks, and can choose the wrong order.", "r²SCAN's large moments on Mn made several metals' volumes over 5% too large in our tests."], "caution": "The crystal's structure or ground state is in some doubt; see the notes after the results.", "structure": {"cell": {"a": 4.474, "c": 7.237}, "sites": [["Yb", "1a", 0, 0, 0], ["Mn", "2d", "1/3", "2/3", 0.3778], ["Sb", "2d", "1/3", "2/3", 0.7521]], "relaxed_in": "r²SCAN+rVV10", "starting_structure": "a measured one from the Crystallography Open Database"}, "values": {"log_moment_slope_with_log_volume": 0.26, "hydrostatic_bulk_modulus_GPa": 51.0}, "measured": ["Measured: bulk modulus 42.17 GPa (single crystal, single-crystal XRD in a diamond anvil cell)."], "ground_state": {"method": "r²SCAN+rVV10", "program": "dft", "energy_above_hull_meV_per_atom": 0, "magnetic_order": "antiferromagnetic"}, "notes_on_the_results": {"notes": ["With 2% less and more volume (steps of 0.02 in ln V), and the shape and atoms relaxed, in the same magnetic order, the pressure changes by +1.06 and −0.98 GPa, which is a bulk modulus of 51.0 GPa. Each 1% of volume changes a by 0.32% and c by 0.37%.", "The integral of the spin density's size, which is 1.87 μB per atom, changes by −0.53% when squeezed and by +0.51% when stretched, so d ln m/d ln V is 0.26.", "The remaining notes are on the crystal's structure and ground state.", "r²SCAN puts ytterbium's filled 4f states too high, which often closes a gap. In that functional the crystal's electrons nearly fill whole bands, so the real one may well be a semiconductor.", "Spin–orbit coupling takes the ground state's density of states at the Fermi level from 0.15 to 1.45 per eV per atom. So large a change may come from a sharp peak, and is then unreliable."]}, "run_times": {"this_property": ["r²SCAN+rVV10 relaxation in a fixed cell, 5 runs (5 atoms, 847 k-points, spin-polarised): from 54 s (1 step) to 1.9 min (4 steps) on 16 vCPUs, summing to 6.3 min."]}}